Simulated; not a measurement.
{"formula": "Ba2LaAg5S6", "space_group": "C2/m", "property": "point defect", "of": {"defect": "Mn on La's site"}, "method": {"name": "r²SCAN supercell at one k-point, searched from several starting structures in PBEsol, corrected for its size, and set against HSE06's band edges", "program": "VASP 6.6.1, with our DFT code for the band edges and the permittivity, and pydefect 0.10.1 for the correction", "known_error": "Twenty-nine levels of Ti to Cu, nearly all in tetrahedral semiconductors, were 0.2 eV from measured ones on average, but both in gaps of over 3.5 eV were 0.8 too high; formation energies were 0.5 eV off for Schottky and Frenkel pairs, nearly all in halides, and a like calculation of neutral oxygen vacancies was 0.8 eV off."}, "notes": ["Charges from +4 to −2 were calculated, in a supercell of 56 atoms whose images lie 9.5 Å apart. There, at one mean-value k-point, away from Γ, VASP relaxed 46 defect structures with PBEsol, and then, with r²SCAN, the best at each charge that the defect held. A relaxation stops, often at its first step in the second functional, once it is predicted to gain under 4 meV more in the first or 8 meV in the second, and that gain is counted. One that runs out of steps may have up to 50 meV left. The size correction (after Kumagai and Oba) uses a static permittivity of 13.2 to 14.9 by axis.", "The remaining notes are on the crystal's structure and ground state.", "r²SCAN puts Cu's and Ag's filled d levels too high, so such a compound's gap is typically 0.6 to 1.1 eV too narrow, and can close."], "caution": "Some of these results are doubtful; see the notes after them.", "structure": {"cell": {"a": 14.033, "b": 4.266, "c": 11.261, "beta": 94.75}, "sites": [["Ag", "2a", 0, 0, 0], ["Ag", "4i", 0.0195, 0, 0.2533], ["Ag", "4i", 0.3563, 0, 0.0358], ["Ba", "4i", 0.251, 0, 0.709], ["La", "2d", 0, 0.5, 0.5], ["S", "4i", 0.1322, 0, 0.4477], ["S", "4i", 0.1581, 0, 0.0996], ["S", "4i", 0.414, 0, 0.2574]], "relaxed_in": "r²SCAN", "starting_structure": "a measured one from the Crystallography Open Database"}, "values": {"host_band_gap_eV": 2.25, "stable_charges": [0, -1], "transition_levels": [{"charges": "0/-1", "above_valence_band_eV": 0.4, "below_conduction_band_eV": 1.85}], "formation_energy_with_fermi_level_at_valence_band_top_eV": {"+1": 1.81, "0": 1.2, "-1": 1.6, "-2": 4.46}, "formation_energy_with_fermi_level_in_mid_gap_eV": 0.47, "growth_for_these_energies": {"favours_the_defect": "most", "chemical_potentials_from_elements_at_0_K_eV": {"Mn": -2.07, "La": -6.41}, "in_equilibrium_with": ["solid BaAg₂S₂ from our own calculations", "solid BaAg₈S₅ from the Materials Project", "solid BaMnS₃ from OQMD", "solid BaMnS₂ from the Materials Project"]}, "unpaired_electrons": {"0": 4, "-1": 5}, "capture_of_a_carrier": {"charge_before": 0, "captures": "electron", "zero_phonon_line_eV": 1.86, "relaxation_energy_eV": null, "mean_phonon_energy_meV": null, "huang_rhys_factor": null, "classical_barrier_to_nonradiative_capture_eV": null, "emission_peak_if_radiative_eV": null, "emission_width_at_300_K_eV": null}}, "ground_state": {"method": "r²SCAN", "program": "our DFT code", "energy_above_hull_meV_per_atom": 0, "magnetic_order": "none"}, "notes_on_the_results": {"notes": ["Aligned by the mean electrostatic potential, HSE06's valence-band top lies 0.47 eV below r²SCAN's, and its conduction-band bottom 0.10 eV above r²SCAN's, whose gap is 1.68 eV with the supercell's settings. Unless it is said below, a deep level stays put while those edges move, so its depth changes by that edge's shift.", "At a charge of 0, with four unpaired electrons and 93% of the atoms' spin on one Mn, it has 5 S at 2.48 to 2.76 Å, where La had 6 S at 2.89 to 2.92 Å (of which 1 S is now 3.13 Å away). At a charge of −1, with five unpaired electrons and 97% of the atoms' spin on one Mn, it has 6 S at 2.67 to 2.88 Å, where La had 6 S at 2.89 to 2.92 Å.", "At a charge of 0 the defect can capture an electron from the conduction-band bottom, which frees 1.86 eV. The energy that the atoms then give to phonons is too sensitive to the small forces that were left on the initial structure, so it isn't given, and nor is what follows from it. Any error in HSE06's gap passes into these energies. Transitions within Mn's own d or f shells weren't calculated.", "At a charge of +2 at least one starting structure didn't settle, or rearranged the whole cell, and is left out. Where Mn has a partly filled d or f shell, its levels are less sure, since r²SCAN misplaces such a shell. Much of the conduction-band bottom lies on La, whose 4f levels r²SCAN misplaces, so the defect's levels are less sure than usual.", "These numbers aren't settled, and are only for information. With the Fermi level at the valence-band top, the formation energy came out at 3.87 eV at a charge of +2.", "With the Fermi level at the valence-band top, the formation energy is 4.79 eV at a charge of +4. By these runs that charge is never stable, and in a larger cell the defect may not keep it.", "Elemental Mn is taken as antiferromagnetic, body-centred cubic δ-Mn. That came out below α-Mn, the real form at room temperature, in the collinear magnetic orders that we calculated. With the Fermi level less than 0.65 eV below the conduction-band bottom its energy is below zero, so it would form until it had pushed the Fermi level back.", "At a charge of +1 and −2, where it isn't stable, the last carriers may be the band's own, which only so small a cell holds near the defect. Only the nearest neighbours are listed, so longer bonds may be left out."]}, "run_times": {"this_property": ["Our DFT code, r²SCAN single point (14 atoms, 36 k-points): 9 s on 4 vCPUs (AMD EPYC 9R45).", "Our DFT code, HSE06 single point with band energies (14 atoms, 36 k-points, bands at 2 k-points): 2.4 min on 16 vCPUs (AMD EPYC).", "Our DFT code, r²SCAN single point with band energies (14 atoms, 60 k-points, bands at 4 k-points): 10 s on 4 vCPUs (AMD EPYC).", "Our DFT code, r²SCAN DFPT Γ-point phonons, permittivity and Born charges with their ground state (14 atoms, 60 k-points, further k-points of its own for the field's response): 69 s on 16 vCPUs (AMD EPYC).", "pydefect, finite-size charge corrections, 48 runs: 2 to 3 s each on 4 vCPUs (AMD EPYC), summing to 1.8 min.", "Its runs, timed or not, include those on the perfect crystal, and any on an element, but not those behind its hull of competing phases."]}}